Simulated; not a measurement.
{"formula": "Pb0.745Mg0.255S", "space_group": "Fm-3m", "property": "random alloy", "of": {"alloy": "Pb1-xMgxS", "x": 0.255}, "method": {"name": "r²SCAN+rVV10 on a special quasirandom cell of 110 atoms, at 0 K and without the entropy of mixing; the gap is HSE06's without spin–orbit coupling, self-consistent on one k-point, plus what a dense mesh adds in the end members, and with degenerate band edges averaged", "program": "The DFT code, and icet 4.0 for the arrangement", "known_error": "In our tests on 56 compounds of Tl, Pb or Bi, HSE06 without spin–orbit coupling missed the measured gap by 0.5 eV on average, and was usually too wide."}, "notes": ["That figure is of the gap at L, which is 0.80 eV in PbS and 6.24 in MgS.", "The distances are means over each shared site's 6 nearest atoms.", "The formation energy is relative to hcp Mg, fcc Pb and orthorhombic S₈."], "caution": "Some of these results are doubtful; see the notes after them.", "values": {"band_gap_eV": 1.57, "band_gap_with_spin_orbit_eV": 1.15, "gap_type": null, "bowing_at_this_x_eV": null, "end_members_gaps_in_this_structure_eV": {"PbS": 0.8, "MgS": 3.82}, "mixing_energy_meV_per_atom": 53.2, "interaction_parameter_eV_per_shared_site": 0.561, "formation_energy_eV_per_atom": -0.88, "density_g_per_cm3": 6.6, "volume_Å3_per_atom": 24.23, "volume_above_vegards_law_percent": 2.0, "mean_nearest_neighbour_distances_Å": {"Pb–S": 2.96, "Mg–S": 2.73}}, "structure": {"cell": {"a": 5.788}, "sites": [[{"Pb": 0.745, "Mg": 0.255}, "4a", 0, 0, 0], ["S", "4b", 0.5, 0.5, 0.5]], "relaxed_in": "r²SCAN+rVV10", "starting_structure": "one between the relaxed PbS and MgS, both begun in the structure of PbS, which is a measured one from the Crystallography Open Database"}, "ground_state": {"method": "r²SCAN+rVV10", "program": "dft", "energy_above_hull_meV_per_atom": 53}, "notes_on_the_results": {"notes": ["The valence top has only 27% of its weight at L, unlike an end member's, so the gap counts as neither direct nor indirect. It may be narrower in a larger cell.", "The gap with spin–orbit coupling is HSE06's, less the 0.42 eV that the coupling takes from r²SCAN+rVV10's gap in this cell.", "The bowing has no value, since a band edge is unlike the end members'. Taken as they stand, the gaps would give 3.24 eV.", "The structure is the supercell's average, in PbS's symmetry, and the atoms lie up to 0.45 Å from its sites. A learned potential took the relaxation's first steps, and DFT finished it."]}, "run_times": {"this_property": ["r²SCAN+rVV10 single point, 3 runs (2 atoms): from 3 s (6×6×6 k-mesh) to 8 s (440 k-points) on 4 vCPUs, summing to 16 s.", "r²SCAN+rVV10 relaxation, 2 runs (2 atoms): 5 s (7×7×7 k-mesh, 5 steps) and 5 s (9×9×9 k-mesh, 4 steps) on 4 vCPUs (Intel Xeon 6975P-C).", "r²SCAN+rVV10 single point with band energies, 3 runs (2 atoms): from 3 s (432 k-points, bands at 12 k-points) to 9 s (432 k-points, bands at 97 k-points) on 4 vCPUs, summing to 18 s.", "r²SCAN+rVV10+SOC single point with band energies, 3 runs (2 atoms): from 3 s (6×6×6 k-mesh, bands at 7 k-points) to 7 s (55 k-points, bands at 3 k-points) on 4 vCPUs, summing to 16 s.", "The learned potential PET-MAD, first guess at the structure, which DFT may not use (2 atoms): 11 s on 4 vCPUs (AMD EPYC).", "r²SCAN+rVV10 single point, 4 runs (2 atoms): from 5 s (10×10×10 k-mesh) to 10 s (440 k-points) on 4 vCPUs (Intel Xeon), summing to 27 s.", "r²SCAN+rVV10 relaxation, 3 runs (2 atoms): from 4 s (6×6×6 k-mesh, 2 steps) to 9 s (5×5×5 k-mesh, 5 steps) on 4 vCPUs (Intel Xeon), summing to 22 s.", "r²SCAN+rVV10 relaxation (110 atoms, 2×2×2 k-mesh, 10 steps): 6.2 min on 16 vCPUs (Intel Xeon).", "r²SCAN+rVV10 single point with band energies, 4 runs (2 atoms): from 6 s (6×6×6 k-mesh, bands at 18 k-points) to 7 s (6×6×6 k-mesh, bands at 68 k-points) on 4 vCPUs (Intel Xeon), summing to 25 s.", "r²SCAN+rVV10 single point with band energies (110 atoms, 1 k-point, bands at 4 k-points): 37 s on 16 vCPUs (Intel Xeon).", "The learned potential PET-MAD, relaxations of the shaken end members, with the choice of their supercell (110 atoms): 52 s on 4 vCPUs (AMD EPYC).", "HSE06 single point with band energies, 2 runs (2 atoms, bands at 3 k-points): 7 s (55 k-points) and 9 s (7×7×7 k-mesh) on 16 vCPUs (AMD EPYC).", "HSE06 single point with band energies, 2 runs (2 atoms, bands at 3 k-points): 8 s (55 k-points) and 11 s (5×5×5 k-mesh) on 16 vCPUs (Intel Xeon).", "icet and the learned potential PET-MAD, search for a special quasirandom structure, and its relaxation to start DFT from (110 atoms): 71 s on 4 vCPUs (AMD EPYC).", "r²SCAN+rVV10+SOC single point with band energies (2 atoms, 55 k-points, bands at 3 k-points): 9 s on 4 vCPUs (Intel Xeon).", "r²SCAN+rVV10+SOC single point with band energies (110 atoms, 1 k-point, bands at 1 k-point): 70 s on 16 vCPUs (AMD EPYC).", "HSE06 single point with unfolded bands (110 atoms, 1 k-point, bands at 1 k-point): 34 min on 32 vCPUs (Intel Xeon).", "Together these used 21 vCPU-hours.", "Of these, the runs added for a random alloy's supercell (methods run: r²SCAN+rVV10, a learned potential, HSE06, r²SCAN+rVV10+SOC) used 21 vCPU-hours.", "A calculation may also rest on runs that weren't added for it.", "Its runs, timed or not, include those on its pure end members."]}}